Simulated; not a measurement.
{"formula": "BaHf(PO4)2", "space_group": "C2/m", "property": "surface energy and band edges", "of": {"face": "(1 0 1)", "termination": "O, with O at 0.13 Å and 2 O at 0.33 Å beneath it as cut"}, "method": {"name": "r²SCAN on a slab, with HSE06 for the band edges that are marked so", "program": "dft", "known_error": "In our tests on ten faces, ionisation energies were on average 0.4 eV off in HSE06 and 0.8 in r²SCAN, and up to 1.1 and 1.7 too low (MgO), and seven faces' affinities 0.3 and 0.4 eV off on average, and up to 0.9 and 1.2; the surface energy is untested."}, "notes": ["The band edges are the crystal's own, and leave out the face's states in the gap.", "The cut breaks 12.6 Ba–O (2.83 to 3.18 Å) and 3.1 Hf–O (2.02 Å) bonds per nm², for the two new faces together.", "The slab is bare and stoichiometric. A learned potential (PET-OMat) chose its cut and starting positions, from which r²SCAN relaxed it, with its middle held. A reconstruction may have been missed.", "The values leave out spin–orbit coupling.", "The remaining notes are on the crystal's structure and ground state.", "The gap in r²SCAN is typically 20 to 30% too narrow, by our tests."], "caution": "Some of these results are doubtful; see the notes after them.", "values": {"surface_energy_J_per_m2": 0.69, "ionisation_energy_eV": 7.81, "electron_affinity_eV": 2.19, "ionisation_energy_hse06_eV": 8.65, "electron_affinity_hse06_eV": 1.83, "gap_at_face_eV": 4.82, "filled_surface_states_above_valence_top_eV": 0.8, "tensile_surface_stress_averaged_over_directions_N_per_m": 2.0, "outer_atoms_move_out_from_slab_middle_A": {"O": -0.3}}, "structure": {"cell": {"a": 8.546, "b": 5.313, "c": 7.892, "beta": 93.46}, "sites": [["Ba", "2a", 0, 0, 0], ["Hf", "2c", 0, 0, 0.5], ["P", "4i", 0.3636, 0, 0.719], ["O", "4i", 0.2282, 0, 0.5828], ["O", "4i", 0.313, 0, 0.8991], ["O", "8j", 0.0349, 0.2637, 0.3111]], "relaxed_in": "r²SCAN", "starting_structure": "a calculated one from the Materials Project", "slab": {"atoms": 72, "thickness_A": 16.9, "surface_cell": {"a": 5.31, "b": 11.98, "gamma": 90.0}}}, "ground_state": {"method": "r²SCAN", "program": "dft", "energy_above_hull_meV_per_atom": 0, "magnetic_order": "none"}, "notes_on_the_results": {"notes": ["Relaxing moves O atoms by up to 1.1 Å, so the values are of a face that has rearranged, and may no longer end as it was cut."]}, "run_times": {"this_property": ["The learned potential PET-OMat, first guess at the structure, which DFT may not use (12 atoms): 13 s on 4 vCPUs (AMD EPYC).", "The learned potential PET-OMat, screening and relaxations of candidate slabs, 3 runs (at most 128 atoms): from 1.9 min (1 face) to 12 min (14 faces) on 16 vCPUs (Intel Xeon), summing to 16 min.", "r²SCAN relaxation in a fixed cell, 6 runs (8 k-points, cell with vacuum): from 28 s (48 atoms, 7 steps) to 80 s (72 atoms, 8 steps) on 16 vCPUs (AMD EPYC), summing to 4.5 min.", "r²SCAN single point, 8 runs (cell with vacuum): from 11 s (48 atoms, 6 k-points) to 46 s (72 atoms, 8 k-points) on 16 vCPUs (AMD EPYC), summing to 3.6 min.", "r²SCAN single point, 4 runs: from 10 s (12 atoms, 64 k-points) to 32 s (48 atoms, 6 k-points, cell with vacuum) on 4 vCPUs (AMD EPYC), summing to 71 s.", "r²SCAN single point with band energies, 3 runs (72 atoms, cell with vacuum): from 78 s (12 k-points, bands at 22 k-points) to 84 s (8 k-points, bands at 18 k-points) on 16 vCPUs (AMD EPYC), summing to 4.0 min.", "r²SCAN single point with band energies, 2 runs (12 atoms, bands at 1 k-point): 6 s (48 k-points) and 8 s (30 k-points) on 4 vCPUs (AMD EPYC).", "HSE06 single point with band energies (12 atoms, 30 k-points, bands at 3 k-points): 12 s on 16 vCPUs (AMD EPYC).", "HSE06 single point, 3 runs (48 atoms, 6 k-points, cell with vacuum): 16 to 24 min each on 16 vCPUs (AMD EPYC), summing to 65 min.", "Together these used 25 vCPU-hours.", "These runs were for 3 cuts of its faces together."]}}